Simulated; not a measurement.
{"formula": "InSbO4", "space_group": "P2_1/c", "property": "Bader charges", "method": {"name": "r²SCAN, with Bader's analysis of the density", "program": "our DFT code", "known_error": "In our tests on over 100 crystals, our DFT code's and VASP's mean charges of an element differed by 0.01 e in the median, and by about 0.3 e at most, in perchlorates, where our DFT code's match a calculation with all the electrons."}, "notes": ["A Bader charge is not an oxidation state: in a salt it's usually smaller, and in an alloy it also counts how the atoms share the space.", "Our own script averages the atoms' charges, and gives any maximum of the density on a bond between two like atoms of a non-metal or metalloid to those atoms.", "The values leave out spin–orbit coupling.", "The remaining notes are on the crystal's structure and ground state.", "The gap of an oxide of Zn, Cd, In or tetravalent Sn in r²SCAN is often half the real one."], "values": {"mean_charges_e": {"In": 2.05, "Sb": 3.1, "O": -1.29}, "mean_basin_volumes_Å3": {"In": 11.6, "Sb": 9.0, "O": 13.2}}, "structure": {"cell": {"a": 5.754, "b": 4.802, "c": 5.691, "beta": 111.22}, "sites": [["In", "2a", 0, 0, 0], ["Sb", "2d", 0.5, 0, 0.5], ["O", "4e", 0.1712, 0.1714, 0.3686], ["O", "4e", 0.3631, 0.7141, 0.6737]], "relaxed_in": "r²SCAN", "starting_structure": "a calculated one from the Alexandria database"}, "ground_state": {"method": "r²SCAN", "program": "our DFT code", "energy_above_hull_meV_per_atom": 0, "magnetic_order": "none"}, "run_times": {"this_property": ["Our DFT code, r²SCAN single point with Bader charges (12 atoms, 240 k-points): 17 s on 4 vCPUs (AMD EPYC)."]}}